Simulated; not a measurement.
{"formula": "TiO2", "space_group": "Pbca", "property": "point defect", "of": {"defect": "Pm on Ti's site"}, "method": {"name": "HSE06 supercell at one k-point, with the atoms held where r²SCAN left them after a search in PBEsol, and corrected for its size, with the 4f electrons of Pm held in the core, as many as Pm³⁺ has", "program": "VASP 6.6.1, with our DFT code for the band gap and the permittivities, and pydefect 0.10.1 for the correction", "known_error": "This sort of defect wasn't checked systematically, but donors' levels deeper than 0.1 eV were 0.3 eV from measured ones on average, and anion vacancies' 0.5 eV; any level at which the 4f shell of Pm gains or loses an electron is missing, and so is any charge that needs one."}, "notes": ["Charges from +3 to −1 were calculated, in a supercell of 96 atoms whose images lie 10.7 Å apart. There, at one mean-value k-point, away from Γ, VASP relaxed 14 defect structures with PBEsol, and then, with r²SCAN, the best at each charge that the defect held. A relaxation stops, often at its first step in the second functional, once it is predicted to gain under 4 meV more in the first or 8 meV in the second, and that gain is counted. One that runs out of steps may have up to 50 meV left. The size correction (after Kumagai and Oba) uses a static permittivity of 51 to 78 by axis.", "The 4f electrons of Pm are held in the core, so any band edge, level or trapping that they would bring is left out.", "Only the nearest neighbours are listed, so longer bonds may be left out.", "In such a compound of Ti, HSE06's gap may be too wide as well as too narrow, and the levels' depths err with it.", "The remaining notes are on the crystal's structure and ground state.", "The gap in r²SCAN is typically 20 to 30% too narrow, by our tests."], "caution": "Some of these results are doubtful; see the notes after them.", "structure": {"cell": {"a": 5.135, "b": 9.189, "c": 5.454}, "sites": [["Ti", "8c", 0.1382, 0.129, 0.0944], ["O", "8c", 0.0353, 0.7302, 0.11], ["O", "8c", 0.1829, 0.5103, 0.3511]], "relaxed_in": "r²SCAN", "starting_structure": "a measured one from the Crystallography Open Database"}, "values": {"host_band_gap_eV": 3.87, "stable_charges": null, "transition_levels": [{"charges": "+2/-1", "above_valence_band_eV": null, "below_conduction_band_eV": null}]}, "ground_state": {"method": "r²SCAN", "program": "our DFT code", "energy_above_hull_meV_per_atom": 0, "magnetic_order": "none"}, "notes_on_the_results": {"notes": ["VASP then ran HSE06 on four of the defect's structures and on the perfect cell, with the atoms held. Those are the states that were stable in r²SCAN or might become so, and the hybrid hasn't tested any other charge. The valence-band top is the perfect cell's highest level, moved by r²SCAN's step from its k-point to the true top, and the gap of 3.9 eV is HSE06's by our DFT code.", "The study in r²SCAN has these doubts. The closed shell at a charge of +1 came out unstable beside a stable open one, from whose structure it wasn't started. So a lower form or spin of it may have been missed, and its energy and levels aren't settled. The hybrid ran only on its structures, so a level beside a charge of +1 isn't settled here either.", "As the Fermi level rises through the gap, the defect's charge seems to go from +2 to −1. (+2/−1) isn't settled, and came out 0.82 eV above the valence-band top and 3.05 eV below the conduction-band bottom. It takes more than one electron at once (negative U), and there the charge +1 lies 0.55 eV higher and 0 lies 0.18 eV higher.", "Counting from the valence-band top, the study from r²SCAN's energies, in the same gap, has (+2/−1) at 0.65 eV. Not all of that study's levels are settled.", "At a charge of −1, it has 6 O at 2.17 to 2.43 Å, where Ti had 6 O at 1.86 to 2.06 Å, and lies 0.3 Å off the site. At a charge of +2, with one unpaired electron and 92% of the atoms' spin on two O, it has 7 O at 2.15 to 2.62 Å, where Ti had 6 O at 1.86 to 2.06 Å, and lies 1.0 Å off the site.", "At a charge of +2, HSE06 leaves a force of 1.0 eV/Å, net of any in the perfect cell, on an atom, so that state might gain up to some tenths of an eV by relaxing.", "Another form of this crystal is 5 meV per atom lower, so this one may be unstable to a distortion that this supercell can't hold."]}, "run_times": {"this_property": ["Our DFT code, r²SCAN single point (24 atoms, 36 k-points): 10 s on 4 vCPUs (AMD EPYC).", "Our DFT code, HSE06 single point with band energies (24 atoms, 54 k-points, bands at 1 k-point): 77 s on 16 vCPUs (AMD EPYC).", "Our DFT code, r²SCAN single point with band energies (24 atoms, 72 k-points, bands at 4 k-points): 15 s on 4 vCPUs (AMD EPYC).", "Our DFT code, r²SCAN DFPT Γ-point phonons, permittivity and Born charges with their ground state (24 atoms, 72 k-points, further k-points of its own for the field's response): 79 s on 16 vCPUs (AMD EPYC).", "pydefect, finite-size charge corrections, 27 runs: 1 to 5 s each on 4 vCPUs, summing to 68 s.", "Its runs, timed or not, include those on the perfect crystal, and the semilocal search for the defect's structures."]}}